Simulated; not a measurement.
{"formula": "Rb2AgBr2Cl2", "space_group": "Pmm2", "property": "orbital make-up of the electronic states", "method": {"name": "r²SCAN+rVV10, with Löwdin's projections of the states", "program": "our DFT code", "known_error": "In our tests on 61 crystals, our DFT code and VASP agreed within 0.05 eV on a centre and 1 point on a share nine times in ten, but another choice of orbitals often changes a share by 10 to 60% of itself, and typically moves a centre by 0.1 eV, or by 0.3 for an early metal's d and 0.7 for a metal's p."}, "notes": ["Our DFT code projects the states on free atoms' orbitals, made orthogonal by Löwdin's method, and our own script averages over energy, so counts and shares are approximate.", "A shell's centre is the mean energy of the middle 80% of its filled states, over all its element's atoms, and its marks are the means around their 10% and 90% points. Its count includes its share of the bonds, so a formally empty shell has one too.", "Energies are from the valence-band top, and states are counted down to −12 eV, or −17 for Rb 4p, Br 4p and Cl 3p. A shell may have gaps between its marks, so its centre is a mean and needn't be a level. Weight in a distant band can pull a mark far out, and the centre too.", "The shares of the highest filled and the lowest empty state are means over any states that are degenerate with them. Those within 0.3 eV can differ, since a flatter band nearby can outweigh that state.", "The rest of the states lies in shells that aren't named, such as most elements' outer s, or in no orbital, as between the atoms. Most metals' empty p shells aren't projected on, so their neighbours' counts and shares take in part of that weight.", "These states are calculated without spin–orbit coupling, which would split Br 4p and Rb 4p.", "The remaining notes are on the crystal's structure and ground state.", "Without a U, the gap in r²SCAN+rVV10 of a compound with moments on an open d shell can be several times too narrow.", "r²SCAN+rVV10 can choose the wrong magnetic order, or give one to a crystal that really has none."], "values": {"filled_shells": {"Rb 4p": {"electrons_per_atom": 6.0, "centre_eV": -9.58, "lower_mark_eV": -9.7, "upper_mark_eV": -9.5}, "Ag 4d": {"electrons_per_atom": 9.6, "centre_eV": -3.72, "lower_mark_eV": -4.7, "upper_mark_eV": -1.8}, "Br 4p": {"electrons_per_atom": 5.5, "centre_eV": -1.76, "lower_mark_eV": -3.5, "upper_mark_eV": -0.9}, "Cl 3p": {"electrons_per_atom": 5.6, "centre_eV": -2.2, "lower_mark_eV": -4.0, "upper_mark_eV": -1.4}}, "shares_within_0.3_eV_of_the_valence_band_top_percent": {"Br 4p": 43, "Cl 3p": 30, "Ag 4d": 25, "the rest": 2}, "shares_within_0.3_eV_of_the_conduction_band_bottom_percent": {"Br 4p": 42, "Ag 4d": 29, "Cl 3p": 28, "the rest": 2}, "shares_of_the_highest_filled_state_percent": {"Br 4p": 46, "Cl 3p": 29, "Ag 4d": 24, "the rest": 1}, "shares_of_the_lowest_empty_state_percent": {"Br 4p": 40, "Ag 4d": 30, "Cl 3p": 28, "the rest": 2}}, "structure": {"cell": {"a": 4.252, "b": 7.535, "c": 7.539}, "sites": [["Rb", "1a", 0, 0, 0], ["Rb", "1b", 0, 0.5, 0.4571], ["Ag", "1c", 0.5, 0, 0.4834], ["Br", "2h", 0.5, 0.2415, 0.7228], ["Cl", "2h", 0.5, 0.2301, 0.2513]], "relaxed_in": "r²SCAN+rVV10", "starting_structure": "a calculated one from the Open Quantum Materials Database"}, "ground_state": {"method": "r²SCAN+rVV10", "program": "our DFT code", "energy_above_hull_meV_per_atom": 50, "magnetic_order": "antiferromagnetic"}, "notes_on_the_results": {"notes": ["The highest energy at which Rb 4p holds most of the states is −9.45 eV, and the next band begins 4.35 eV above that."]}, "run_times": {"this_property": ["Our DFT code, r²SCAN+rVV10 single point with density of states (14 atoms, 5×5×5 k-mesh, 9×9×9 k-mesh for the density of states, spin-polarised): 3.2 min on 16 vCPUs (Intel Xeon)."]}}